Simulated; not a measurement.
{"formula": "Hg4BeSe5", "space_group": "I-4", "property": "Seebeck coefficient against doping and temperature", "of": {"carriers": "electrons"}, "method": {"name": "Boltzmann equation at a constant relaxation time, on r²SCAN's bands with spin–orbit coupling and without rVV10", "program": "The DFT code and BoltzTraP2 26.3.1", "known_error": "In our tests on six undoped semimetals at 300 K, it had the wrong sign in four, and missed the measured coefficients by 9 to 177 μV/K. In later tests with the DFT code on ScAs and WSi₂, whose bands overlap by over 1 eV, it had the right signs, and missed their small coefficients by up to 7 μV/K. In our tests on 18 doped crystals with gaps under 1 eV in r²SCAN, it missed 76 measured coefficients by 24 μV/K in the median, and nine in ten by under 100."}, "notes": ["BoltzTraP2 interpolated the bands from 147 k-points that symmetry leaves distinct, and misses further points near the edges by about 2 meV.", "The undoped values hang on the gap, and the coefficient above all on the assumption that electrons and holes have the same relaxation time.", "Each mass is that of one parabolic band with as many electrons and the same conductivity or Seebeck coefficient. Those are of the electrons alone, and count the undoped crystal's own among them.", "The values without an axis are for grains of all orientations side by side.", "While one sign of carrier conducts, the coefficient depends on how the relaxation time changes with energy, and not on its length. The second set of values has scattering in proportion to the density of states, which in doped crystals missed measurements by more, nearly always falling short, and sometimes had the wrong sign.", "Doping only moves the Fermi level in the static crystal's bands, which is crude at 10²¹ per cm³. Phonon drag and polarons are left out, and whether the crystal can be so doped or so heated isn't calculated.", "The remaining notes are on the crystal's structure and ground state.", "With spin–orbit coupling a gap in r²SCAN+rVV10 is usually too narrow, so it needn't be nearer the real one than the gap without."], "caution": "Some of these results are doubtful; see the notes after them.", "structure": {"cell": {"a": 9.336, "c": 5.957}, "sites": [["Hg", "8g", 0.1011, 0.2874, 0.4983], ["Be", "2a", 0, 0, 0], ["Se", "2c", 0, 0.5, 0.25], ["Se", "8g", 0.0843, 0.8201, 0.789]], "relaxed_in": "r²SCAN+rVV10", "starting_structure": "a calculated one, made by putting other elements into a structure from the Materials Project or the Crystallography Open Database and relaxing it with the learned potential PET-OMat"}, "values": {"net_doping_per_cm3": [1e+18, 1e+19, 1e+20, 1e+21], "seebeck_coefficient_microvolt_per_K": {"300 K": [-85, -42, null, null], "600 K": [-101, -81, null, null], "900 K": [-87, -102, null, null]}, "seebeck_coefficient_with_scattering_by_density_of_states_microvolt_per_K": {"300 K": [-10, -2, null, null], "600 K": [-29, -4, null, null], "900 K": [-29, -13, null, null]}, "seebeck_coefficient_by_axis_microvolt_per_K": {"a": {"300 K": [-84, -41, null, null], "600 K": [-99, -80, null, null], "900 K": [-84, -100, null, null]}, "c": {"300 K": [-88, -42, null, null], "600 K": [-106, -83, null, null], "900 K": [-93, -105, null, null]}}, "conductivity_over_relaxation_time_1e18_per_ohm_m_s": {"300 K": [0.61, 3.0, null, null], "600 K": [0.98, 2.8, null, null], "900 K": [1.9, 3.0, null, null]}, "conductivity_over_relaxation_time_by_axis_1e18_per_ohm_m_s": {"a": {"300 K": [0.62, 3.0, null, null], "600 K": [0.99, 2.8, null, null], "900 K": [1.9, 3.0, null, null]}, "c": {"300 K": [0.58, 3.0, null, null], "600 K": [0.95, 2.8, null, null], "900 K": [1.9, 3.0, null, null]}}, "undoped_seebeck_coefficient_microvolt_per_K": {"300 K": -117, "600 K": -92, "900 K": -82}, "undoped_seebeck_coefficient_with_scattering_by_density_of_states_microvolt_per_K": {"300 K": -75, "600 K": -37, "900 K": -31}, "undoped_seebeck_coefficient_by_axis_microvolt_per_K": {"a": {"300 K": -116, "600 K": -89, "900 K": -78}, "c": {"300 K": -119, "600 K": -97, "900 K": -88}}, "undoped_conductivity_over_relaxation_time_1e18_per_ohm_m_s": {"300 K": 0.21, "600 K": 0.85, "900 K": 1.8}, "undoped_conductivity_over_relaxation_time_by_axis_1e18_per_ohm_m_s": {"a": {"300 K": 0.22, "600 K": 0.86, "900 K": 1.9}, "c": {"300 K": 0.2, "600 K": 0.82, "900 K": 1.8}}, "undoped_carriers_of_each_sign_per_cm3": {"300 K": 2.4e+17, "600 K": 1.8e+18, "900 K": 5.6e+18}, "fermi_level_above_the_conduction_band_bottom_eV": {"300 K": [0.12, 0.31, null, null], "600 K": [0.14, 0.3, null, null], "900 K": [0.2, 0.29, null, null]}, "conductivity_mass_in_electron_masses": {"300 K": [0.047, 0.095, null, null], "600 K": [0.068, 0.1, null, null], "900 K": [0.096, 0.11, null, null]}, "seebeck_mass_in_electron_masses": {"300 K": [0.031, 0.065, null, null], "600 K": [0.044, 0.066, null, null], "900 K": [0.062, 0.073, null, null]}, "highest_power_factor_over_relaxation_time_1e10_W_per_m_K2_s": {"300 K": 0.51, "600 K": 1.9, "900 K": 3.9}, "doping_at_that_power_factor_per_cm3": {"300 K": 8e+18, "600 K": 2e+19, "900 K": 4e+19}, "seebeck_coefficient_at_that_power_factor_microvolt_per_K": {"300 K": -45, "600 K": -70, "900 K": -73}, "with_a_coefficient_of_at_least_100_microvolt_per_K": {"highest_power_factor_over_relaxation_time_1e10_W_per_m_K2_s": {"300 K": 0.43, "600 K": 1.6, "900 K": 3.3}, "doping_at_that_power_factor_per_cm3": {"300 K": 6e+17, "600 K": 4e+18, "900 K": 1e+19}, "seebeck_coefficient_at_that_power_factor_microvolt_per_K": {"300 K": -101, "600 K": -100, "900 K": -100}}, "gap_of_these_bands_eV": 0.07}, "ground_state": {"method": "r²SCAN+rVV10", "program": "dft", "energy_above_hull_meV_per_atom": 35, "magnetic_order": "none"}, "notes_on_the_results": {"notes": ["The undoped crystal's own electrons and holes change the coefficient by 10 μV/K or more up to 10¹⁸ per cm³ at 600 K and up to 10¹⁹ at 900 K, and the second set's often at heavier doping and lower temperature too. Those values hang on the gap, and on giving electrons and holes the same relaxation time. r²SCAN usually makes a gap too narrow. HSE06 gives these bands a gap of 0.50 eV.", "The bands have a gap of 0.07 eV, against a gap of 0.16 eV without spin–orbit coupling. A narrow gap or an overlap can change much with the method, and these results with it.", "Within 0.3 eV of their bottom, the conduction bands have minima at Γ (one valley).", "A null Seebeck coefficient at one doping is where the Fermi level would lie over 0.5 eV beyond the gap, which wasn't calculated.", "The highest power factor is sought among the dopings of 10¹⁷ to 10²¹ per cm³ that give the coefficient the carriers' own sign, and leave the Fermi level within 0.5 eV of the gap. At 900 K it is still rising at one of those limits. At 300, 600 and 900 K its coefficient is under 100 μV/K in size, so the carriers' own conduction of heat would leave a poor thermoelectric.", "The remaining notes are on the crystal's structure and ground state.", "In r²SCAN+rVV10, a gap as narrow as this crystal's is often half the real one, or less."]}, "run_times": {"this_property": ["r²SCAN single point, 2 runs (10 atoms): 8 s (32 k-points) and 15 s (160 k-points) on 4 vCPUs (AMD EPYC).", "r²SCAN single point with band energies (10 atoms, 96 k-points, bands at 91 k-points): 10 s on 16 vCPUs (AMD EPYC).", "r²SCAN single point with band energies, 2 runs (10 atoms, 96 k-points, bands at 3 k-points): 10 s each on 4 vCPUs (AMD EPYC).", "r²SCAN+SOC single point with band energies, 4 runs (10 atoms, 81 k-points): from 22 s (bands at 3 k-points) to 59 s (bands at 73 k-points) on 16 vCPUs (AMD EPYC), summing to 2.5 min.", "BoltzTraP2, band interpolation and Boltzmann transport (10 atoms, 10 bands, 147 irreducible k-points): 12 s on 4 vCPUs (AMD EPYC).", "BoltzTraP2, band interpolation and search for valleys (10 atoms, 10 bands, 147 irreducible k-points): 10 s on 4 vCPUs (AMD EPYC).", "Together these used 48 vCPU-minutes."]}}